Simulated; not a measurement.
{"formula": "Li8FeO6", "space_group": "P-1", "property": "effective masses", "method": {"name": "r²SCAN+U without spin–orbit coupling or phonons, as the bare bands' conductivity masses, averaged over each edge's carriers at 300 K", "program": "The DFT code and BoltzTraP2 26.3.1"}, "notes": ["A carrier's mass is the harmonic mean over directions.", "The distance to the next band is the least at one k-point, among the states within 0.1 eV of the edge.", "The moments are held in their order, which a real crystal may have lost at 300 K. Another order, even of nearly the same energy, can halve or double a heavy mass.", "Values are capped at 50 mₑ. A heavier mass is only rough, and the interpolation's noise can make it far too light.", "These masses can depend strongly on the U, and with the same U two codes differed by a quarter in one of our tests. Real carriers in such a crystal may hop as small polarons, which are left out.", "The remaining notes are on the crystal's structure and ground state.", "In our tests on oxides, the gap in r²SCAN with a U missed measured ones by 0.5 eV on average, and was about as often too wide as too narrow.", "r²SCAN+U can choose the wrong magnetic order, or give one to a crystal that really has none."], "caution": "Some of these results are doubtful; see the notes after them.", "structure": {"cell": {"a": 5.247, "b": 5.289, "c": 5.734, "alpha": 62.78, "beta": 89.96, "gamma": 63.48}, "sites": [["Li", "2i", 0.1005, 0.4172, 0.341], ["Li", "2i", 0.231, 0.8676, 0.6429], ["Li", "2i", 0.3727, 0.3091, 0.0249], ["Li", "2i", 0.4868, 0.7425, 0.3581], ["Fe", "1a", 0, 0, 0], ["O", "2i", 0.1028, 0.126, 0.2312], ["O", "2i", 0.2175, 0.1543, 0.7642], ["O", "2i", 0.4008, 0.5104, 0.2402]], "relaxed_in": "r²SCAN+U (U = 2.5 eV on Fe)", "starting_structure": "a calculated one from the Alexandria database"}, "values": {"electron_mass_mₑ": 5.6, "electron_masses_by_direction_mₑ": {"at 3° from c": 3.0, "at 2° from a": 5.5, "at 3° from the normal to the ac plane": 43}, "electron_density_of_states_mass_mₑ": 5.6, "effective_density_of_conduction_states_at_300_K_per_cm3": 3.3e+20, "distance_to_the_next_conduction_band_of_its_spin_eV": 1.35, "hole_mass_mₑ": 19, "hole_masses_by_direction_mₑ": {"at 8° from [1−11]": 9.7, "at 12° from [011]": 25, "at 3° from [11−1]": "over 50"}, "hole_density_of_states_mass_mₑ": 16, "effective_density_of_valence_states_at_300_K_per_cm3": 1.7e+21, "distance_to_the_next_valence_band_of_its_spin_eV": 0.05}, "ground_state": {"method": "r²SCAN+U", "program": "dft", "energy_above_hull_meV_per_atom": 28, "magnetic_order": "antiferromagnetic"}, "notes_on_the_results": {"notes": ["Holes: 9.68 mₑ at 8° from [1−11], 24.7 at 12° from [011] and 63 at 3° from [11−1], with a harmonic mean of 18.8. Their density-of-states mass, with all bands and valleys, is 16.4 mₑ. At the edge's own wavevector, the next band of its spin lies 0.38 eV lower. Among the states within 0.1 eV of the edge, that vertical distance falls to about 0.05 eV.", "The gap of these bands, 1.00 eV, is well under HSE06's, 2.14, but HSE06 can overstate the gaps of such compounds, so either may be the nearer.", "The magnetic cell is twice as large as the crystal's primitive cell. That folds the bands, so the next band can be the same one, brought from another wavevector."], "on_the_method": {"known_error": "We have no test on magnets or on bands as narrow as its electrons' and holes', whose masses depend strongly on the functional and the U, and whose real carriers often hop as small polarons."}}, "run_times": {"this_property": ["r²SCAN+U single point with band energies, 6 runs (30 atoms, 196 k-points, spin-polarised): from 28 s (bands at 114 k-points) to 73 s (bands at 320 k-points) on 16 vCPUs, summing to 4.5 min.", "BoltzTraP2, band interpolation and Boltzmann transport (30 atoms, 12 bands, 380 irreducible k-points): 12 s on 4 vCPUs (AMD EPYC).", "Together these used 74 vCPU-minutes."]}}